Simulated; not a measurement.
{"series": "Binding of Cl⁻, to give Mn(II) with n × chloride, at a net charge of +2 − n", "what_changes": "the number of ligands, n", "about": "These values are gathered from the members' own records, and the series may have further members that aren't given here. A pair of members is compared in the methods that have both. The methods disagree on it if two put it in opposite orders, each by more than any stated margin, and it's otherwise too close to tell if one is within that margin. Signs are counted likewise. A percentage is null where the mean size is within the margin. Agreement between methods doesn't show that they're right.", "quantities": [{"quantity": "log₁₀ K of binding, with 12 outer waters", "methods_and_checks": ["Single points in def2-TZVPD and SMD water, with any CCSD(T) in a local approximation (DLPNO) and near its basis limit, on B3LYP-D4's structures and vibrations of the lowest forms that a learned potential proposed, at 25 °C. Any CCSD(T) has ωB97M-V's outer waters. All methods share their arrangements, which scatter by about 6 kJ/mol a solute, so small differences between members may be chance. Against 553 binding constants that were measured, or follow from measured constants, ωB97M-V's values with 12 outer waters were 2.5 powers of ten off on average (50% of their mean size), with a mean error of +1.8. The other methods' average misses were: PBE0-D3(BJ) 3.3, r²SCAN-D4 2.9, CCSD(T) 2.5 (on 131). Between like-charged cases that differ only in the ion or the ligand, the 2741 changes were off by 67% of their measured mean size, and 92% of the 1754 of a power of ten or more had the right sign. Within one oxidation state, the 2708 changes were off by 67% of their measured mean size, and 92% of the 1736 of a power of ten or more had the right sign. The check of ωB97M-V, whose marks were 2 powers of ten, 50% and 85%, was missed."], "members": [{"member": "n = 1", "note": "[Mn(H₂O)₆]²⁺ + Cl⁻ ⇌ [MnCl(H₂O)₅]⁺ + H₂O.", "ωB97M-V": -0.6, "PBE0-D3(BJ)": -0.3, "r²SCAN-D4": -0.3}, {"member": "n = 2", "note": "[MnCl(H₂O)₅]⁺ + Cl⁻ ⇌ [MnCl₂(H₂O)₄] + H₂O.", "ωB97M-V": 1.3, "PBE0-D3(BJ)": 1.3, "r²SCAN-D4": 0.8}, {"member": "n = 3", "note": "[MnCl₂(H₂O)₄] + Cl⁻ ⇌ [MnCl₃(H₂O)₂]⁻ + 2 H₂O.", "ωB97M-V": -3.8, "PBE0-D3(BJ)": -2.8, "r²SCAN-D4": -3.3}, {"member": "n = 4", "note": "[MnCl₃(H₂O)₂]⁻ + Cl⁻ ⇌ [MnCl₄]²⁻ + 2 H₂O.", "ωB97M-V": -4.1, "PBE0-D3(BJ)": -2.6, "r²SCAN-D4": -4.6}], "agreement": {"margin": 0.5, "all methods": {"on_each_member's_sign": {"agree": 3, "disagree": 0, "too_close_to_tell": 1}, "on_each_pair's_order": {"agree": 5, "disagree": 0, "too_close_to_tell": 1}}, "PBE0-D3(BJ) against ωB97M-V": {"on_each_member's_sign": {"agree": 3, "disagree": 0, "too_close_to_tell": 1}, "on_each_pair's_order": {"agree": 5, "disagree": 0, "too_close_to_tell": 1}, "mean_difference": 0.7, "mean_absolute_difference_as_percent_of_the_mean_size": 28.6, "mean_absolute_difference_in_changes_between_members_as_percent_of_their_mean_size": 26.8}, "r²SCAN-D4 against ωB97M-V": {"on_each_member's_sign": {"agree": 3, "disagree": 0, "too_close_to_tell": 1}, "on_each_pair's_order": {"agree": 5, "disagree": 0, "too_close_to_tell": 1}, "mean_difference": -0.05, "mean_absolute_difference_as_percent_of_the_mean_size": 18.4, "mean_absolute_difference_in_changes_between_members_as_percent_of_their_mean_size": 19.6}}}, {"quantity": "log₁₀ K of binding, with no outer waters", "methods_and_checks": ["Single points in def2-TZVPD and SMD water, with any CCSD(T) in a local approximation (DLPNO) and near its basis limit, on B3LYP-D4's structures and vibrations of the lowest forms that a learned potential proposed, at 25 °C. Each species' form was chosen by ωB97M-V, allowing for outer waters, and so needn't be its lowest without them, or in another method. Against 553 binding constants that were measured, or follow from measured constants, ωB97M-V's values with no outer waters were 9.3 powers of ten off on average (185% of their mean size), with a mean error of +9.3. The other methods' average misses were: PBE0-D3(BJ) 10.0, r²SCAN-D4 10.1, LC-ωPBE-D3(BJ) 10.4, CCSD(T) 9.1 (on 188). Between like-charged cases that differ only in the ion or the ligand, the 2741 changes were off by 121% of their measured mean size, and 93% of the 1754 of a power of ten or more had the right sign. Within one oxidation state, the 2708 changes were off by 120% of their measured mean size, and 93% of the 1736 of a power of ten or more had the right sign. The check of ωB97M-V, whose marks were 2 powers of ten, 50% and 85%, was missed."], "members": [{"member": "n = 1", "note": "[Mn(H₂O)₆]²⁺ + Cl⁻ ⇌ [MnCl(H₂O)₅]⁺ + H₂O.", "ωB97M-V": 8.4, "PBE0-D3(BJ)": 8.7, "r²SCAN-D4": 9.1, "LC-ωPBE-D3(BJ)": 8.9}, {"member": "n = 2", "note": "[MnCl(H₂O)₅]⁺ + Cl⁻ ⇌ [MnCl₂(H₂O)₄] + H₂O.", "ωB97M-V": 5.9, "PBE0-D3(BJ)": 6.2, "r²SCAN-D4": 6.4, "LC-ωPBE-D3(BJ)": 6.3}, {"member": "n = 3", "note": "[MnCl₂(H₂O)₄] + Cl⁻ ⇌ [MnCl₃(H₂O)₂]⁻ + 2 H₂O.", "ωB97M-V": 6.4, "PBE0-D3(BJ)": 7.7, "r²SCAN-D4": 7.2, "LC-ωPBE-D3(BJ)": 7.9}, {"member": "n = 4", "note": "[MnCl₃(H₂O)₂]⁻ + Cl⁻ ⇌ [MnCl₄]²⁻ + 2 H₂O.", "ωB97M-V": 5.8, "PBE0-D3(BJ)": 6.7, "r²SCAN-D4": 6.3, "LC-ωPBE-D3(BJ)": 7.2}], "agreement": {"margin": 0.5, "all methods": {"on_each_member's_sign": {"agree": 4, "disagree": 0}, "on_each_pair's_order": {"agree": 4, "disagree": 0, "too_close_to_tell": 2}}, "PBE0-D3(BJ) against ωB97M-V": {"on_each_member's_sign": {"agree": 4, "disagree": 0}, "on_each_pair's_order": {"agree": 4, "disagree": 0, "too_close_to_tell": 2}, "mean_difference": 0.7, "mean_absolute_difference_as_percent_of_the_mean_size": 10.6, "mean_absolute_difference_in_changes_between_members_as_percent_of_their_mean_size": 43.4}, "r²SCAN-D4 against ωB97M-V": {"on_each_member's_sign": {"agree": 4, "disagree": 0}, "on_each_pair's_order": {"agree": 4, "disagree": 0, "too_close_to_tell": 2}, "mean_difference": 0.625, "mean_absolute_difference_as_percent_of_the_mean_size": 9.4, "mean_absolute_difference_in_changes_between_members_as_percent_of_their_mean_size": 13.3}, "LC-ωPBE-D3(BJ) against ωB97M-V": {"on_each_member's_sign": {"agree": 4, "disagree": 0}, "on_each_pair's_order": {"agree": 4, "disagree": 0, "too_close_to_tell": 2}, "mean_difference": 0.95, "mean_absolute_difference_as_percent_of_the_mean_size": 14.3, "mean_absolute_difference_in_changes_between_members_as_percent_of_their_mean_size": 50.6}}}, {"quantity": "the product's shortest bond from the centre to that ligand, in Å", "methods_and_checks": ["B3LYP-D4 in C-PCM water, with no outer waters. Each species' form was chosen by ωB97M-V, allowing for outer waters, and so needn't be its lowest without them, or in another method."], "members": [{"member": "n = 1", "note": "In [MnCl(H₂O)₅]⁺.", "B3LYP-D4": 2.417}, {"member": "n = 2", "note": "In [MnCl₂(H₂O)₄].", "B3LYP-D4": 2.454}, {"member": "n = 3", "note": "In [MnCl₃(H₂O)₂]⁻.", "B3LYP-D4": 2.396}, {"member": "n = 4", "note": "In [MnCl₄]²⁻.", "B3LYP-D4": 2.403}]}]}